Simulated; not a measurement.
{"formula": "Ag2HgI4", "space_group": "P-42m", "property": "electric field gradients and quadrupole couplings", "method": {"name": "r²SCAN+rVV10", "program": "dft", "known_error": "These runs use's own PAW data, which differ from the ground state's."}, "notes": ["The gradients are for atoms at rest. Vzz is the tensor's principal value of largest size. A coupling is the size of eQVzz/h, for the isotope's tabulated quadrupole moment Q (Stone, IAEA, INDC(NDS)-0833, 2021).", "Spin–orbit coupling is left out, which can move the gradients at and beside Hg and I. In our tests it moved some heavy elements' by next to nothing, and Bi's in Bi₂Se₃ by over half.", "We haven't compared a gradient at Hg with measurement, so the known error doesn't cover it.", "The remaining notes are on the crystal's structure and ground state.", "r²SCAN+rVV10 puts Cu's and Ag's filled d levels too high, so such a compound's gap is typically 1 to 2 eV too narrow, and can close.", "With spin–orbit coupling a gap in r²SCAN+rVV10 is usually too narrow, so it needn't be nearer the real one than the gap without."], "structure": {"cell": {"a": 6.369, "c": 6.322}, "sites": [["Ag", "2e", 0.5, 0, 0], ["Hg", "1b", 0.5, 0.5, 0.5], ["I", "4n", 0.2319, 0.2319, 0.2668]], "relaxed_in": "r²SCAN+rVV10", "starting_structure": "a calculated one from the Materials Project"}, "values": {"sites": {"Ag": {"Vzz_1e21_V_per_m2": -0.85, "asymmetry": 0.69}, "Hg": {"Vzz_1e21_V_per_m2": 4.83, "asymmetry": 0.0, "Vzz_axis": "along c", "isotope": "201Hg", "quadrupole_coupling_size_MHz": 45.2, "highest_NQR_line_MHz": 22.6}, "I": {"Vzz_1e21_V_per_m2": 31.6, "asymmetry": 0.69, "isotope": "127I", "quadrupole_coupling_size_MHz": 525, "highest_NQR_line_MHz": 146}}}, "ground_state": {"method": "r²SCAN+rVV10", "program": "dft", "energy_above_hull_meV_per_atom": 9, "magnetic_order": "none"}, "run_times": {"this_property": ["r²SCAN+rVV10 single point with electric field gradients (7 atoms, 150 k-points): 26 s on 4 vCPUs (Intel Xeon)."]}}